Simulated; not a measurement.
{"material": "amorphous SiO₂/largely crystalline HfO₂ with an oxide layer of 50% Dy and 50% Ga", "family": "dipole layers between amorphous silica and largely crystalline hafnia", "design": {"dopant": "Ga", "codopant": "Dy", "share": 50}, "added_cations_1e14_per_cm2": {"Dy": 3.63, "Ga": 3.63}, "method": "Learned potentials made this structure. NEP89 quenched the two films, and PET-MAD relaxed them, and then, with every mass set to 25 u, melted the middle of the stack at 5000 K, held it at 3200 K for 4.5 ps, cooled it to 1400 K in 9 ps and then to 100 K, and relaxed it. r²SCAN in our DFT code at 500 eV (PAW, Γ point, dipole correction) then relaxed it for up to 12 steps, towards 0.12 eV/Å. Atoms tagged 0 stayed where the potentials put them, and those tagged 2 moved as one body. The undoped stacks' and crystalline oxides' values were calculated beforehand in our DFT code, with the same PAW files. A threshold shift is the vacuum step of a blank, which is the same stack with a layer of HfO₂, less this stack's. The learned potential is poor for open 4f shells, so it melted Y in place of Dy, and only the DFT relaxation tells the two apart. There Dy is trivalent, with its 4f electrons held in the core, so their levels are left out of the gap.", "check_against_measurements": "This method missed its check: for six elements, differences between mean shifts were 0.32 V off, where 0.25 was allowed and predicting no change gives 0.44. That supports a large change's direction, and not its size. The other quantities are unchecked. Measured with Dy alone, in other stacks: about −0.25 V from a 1 nm cap, of which an unknown share reached the interface (Van Elshocht et al., Journal of Vacuum Science and Technology B 27, 209, 2009). No measured shift was compared for Ga.", "limits": "There is no silicon channel, gate metal or fixed charge, and the layer was put at the interface by hand. The potentials have no explicit long-range electrostatics. PET-MAD's energies favour large dipoles more than r²SCAN's do, so it probably exaggerates differences between layers. The slab's free faces can set its gap. The melt's height is fixed by an assumed volume for each oxide, which the added thickness mostly repeats.", "note": "This is one small glass. Its step scatters from glass to glass by 0.6 to 1.2 V, depending on the layer, so only the mean of many is a prediction. A state's shares are as our DFT code divides it among the atoms, and another division would give other shares.", "caution": "Some of these results are doubtful; see the notes after them.", "zero_of_the_shifts": "The blank only adds HfO₂ to HfO₂, which should shift nothing, yet its vacuum step lies 0.26 ± 0.05 V from that of the stack with no layer, for an unknown cause. So the zero of these shifts is unsure by about that much, and those from the blank were mostly more negative than the measured ones. This layer's mean shift is negative from the blank and positive from the stack with no layer, so the calculation doesn't show which way it moves a threshold.", "threshold_shift_of_all_cells_V": {"mean": -0.204, "standard_error": 0.069, "cells": 127, "mean_from_the_stack_with_no_layer": 0.061}, "r2SCAN": {"vacuum_step_hafnia_less_silica_eV": -1.124, "slab_gap_eV": 4.268, "highest_filled_state_shares": {"O": 0.94, "Si": 0.0, "Hf": 0.05, "Ga": 0.0, "Dy": 0.0}, "lowest_empty_state_shares": {"O": 0.46, "Si": 0.0, "Hf": 0.54, "Ga": 0.0, "Dy": 0.0}, "threshold_shift_V": -0.698, "largest_force_left_eV_per_angstrom": 0.089, "dopants": {"Dy": {"effective_coordination_number": 5.04, "oxygen_bond_angstrom": 2.267, "share_of_its_oxygens_on_Si": 0.58, "share_of_its_oxygens_on_Hf": 0.47}, "Ga": {"effective_coordination_number": 4.3, "oxygen_bond_angstrom": 1.889, "share_of_its_oxygens_on_Si": 0.4, "share_of_its_oxygens_on_Hf": 0.6}}, "Si_O_Si_bridges": 40, "oxygens_on_one_Si": 16, "O_O_bonds": 0}, "structure_from_the_learned_potentials": {"cell_angstrom": [10.5, 10.5, 29.0], "elements": "O O Si O O O O O O Si Si Si Si O O Si O Si O O O Si Si O O Si O O Si O O O O Si O Si Si O O Si O O O O O O O O Si O O O Si O O O O Si Si Si Si O Si Si O O O O O Si O O Hf O O Hf O Hf Hf O O O Hf Hf O O Hf O Hf O Hf O O O Hf O Hf O O O O O Hf O O O O O O O O O O O O O O O O Hf O O Hf Hf O O O Hf O O Hf Hf O O O Hf O O Hf Hf O Hf Hf Hf O O O Ga O O O Dy Dy O O Ga Ga Dy O O O Dy O Ga", "tags": "11001001010010001110111011101010100111100110100101100101011000010011101021212121212121112222221211111221222211121111211111121122221122221221212211111111111111111111", "positions_angstrom": [[9.64, 7.894, 15.0], [4.558, 8.412, 10.058], [0.344, 5.976, 6.307], [9.718, 9.804, 5.495], [5.561, 1.826, 9.937], [4.152, 6.838, 7.993], [7.251, 0.693, 5.379], [9.154, 4.243, 11.004], [0.529, 8.757, 7.614], [4.505, 7.755, 11.545], [0.458, 9.596, 8.986], [3.5, 6.407, 6.566], [5.127, 4.881, 11.846], [6.832, 5.11, 6.857], [0.654, 3.058, 8.038], [5.507, 4.121, 6.725], [6.947, 10.284, 9.878], [9.458, 8.294, 11.295], [7.81, 5.614, 9.205], [6.113, 8.684, 7.999], [2.917, 2.293, 9.227], [4.453, 2.893, 9.528], [8.104, 5.437, 10.779], [4.323, 5.068, 6.11], [0.536, 7.949, 11.849], [1.743, 9.083, 11.628], [4.401, 3.787, 10.903], [5.189, 3.599, 8.233], [1.265, 2.07, 9.152], [5.562, 2.706, 5.853], [4.211, 6.163, 11.464], [8.28, 10.356, 7.583], [5.356, 0.584, 12.078], [6.818, 10.139, 8.266], [4.544, 0.043, 5.463], [0.328, 8.786, 15.574], [5.505, 0.364, 13.651], [5.695, 7.93, 12.607], [9.713, 8.952, 9.817], [5.759, 1.071, 6.016], [3.595, 9.379, 7.614], [5.01, 4.703, 13.491], [7.696, 1.535, 11.771], [9.48, 6.137, 7.236], [4.328, 9.765, 13.966], [8.721, 3.647, 7.587], [3.735, 7.748, 5.604], [1.727, 9.425, 10.057], [0.486, 8.895, 5.98], [0.577, 2.367, 10.589], [8.722, 6.852, 11.298], [1.92, 6.02, 6.784], [4.563, 8.34, 8.418], [10.024, 2.73, 12.983], [1.916, 9.595, 5.535], [6.697, 5.102, 11.522], [0.292, 7.362, 5.41], [4.316, 5.264, 14.881], [6.482, 0.962, 10.926], [8.717, 0.44, 6.111], [3.476, 9.358, 5.985], [0.119, 4.393, 5.828], [10.071, 3.192, 6.822], [10.487, 3.508, 11.6], [9.642, 1.796, 6.11], [0.574, 0.648, 8.61], [3.004, 8.175, 12.126], [1.668, 10.307, 12.68], [5.311, 1.519, 14.814], [8.234, 5.179, 7.724], [8.884, 9.328, 12.31], [5.866, 0.78, 7.613], [6.634, 5.909, 22.094], [6.411, 8.805, 19.086], [4.885, 7.023, 21.803], [6.018, 8.232, 14.624], [6.633, 4.536, 23.566], [3.699, 5.187, 18.309], [1.386, 3.246, 23.194], [2.886, 10.336, 16.076], [3.136, 4.537, 23.565], [6.619, 0.719, 20.052], [8.385, 8.496, 23.19], [1.242, 4.869, 16.142], [1.388, 9.751, 21.607], [8.724, 8.165, 18.504], [8.169, 10.036, 19.345], [1.346, 1.207, 18.166], [3.134, 5.909, 22.091], [3.134, 9.786, 23.566], [10.135, 0.663, 22.09], [10.135, 4.539, 23.567], [3.135, 2.096, 23.621], [6.635, 7.346, 23.619], [1.657, 2.698, 19.405], [1.386, 4.5, 21.61], [7.022, 7.046, 18.032], [10.137, 3.068, 19.294], [3.731, 3.406, 19.371], [2.699, 5.05, 14.666], [1.157, 8.076, 19.591], [8.383, 4.501, 21.611], [8.385, 3.245, 23.194], [9.92, 5.786, 19.943], [10.135, 2.097, 23.618], [3.134, 7.345, 23.616], [4.885, 1.774, 21.803], [10.135, 7.348, 23.618], [8.456, 2.002, 15.233], [10.134, 0.107, 19.936], [6.79, 3.268, 18.894], [8.383, 9.75, 21.606], [3.412, 8.977, 18.64], [10.3, 6.029, 16.848], [1.81, 8.248, 14.916], [0.678, 8.818, 17.183], [8.384, 7.025, 21.802], [5.209, 1.588, 17.497], [6.404, 6.333, 19.915], [5.288, 2.092, 19.395], [3.408, 6.246, 19.93], [2.99, 0.904, 20.03], [4.804, 7.891, 19.815], [6.634, 0.66, 22.093], [0.095, 10.331, 15.076], [8.064, 5.365, 17.94], [10.134, 9.789, 23.56], [1.386, 8.496, 23.19], [4.884, 9.747, 21.609], [1.386, 1.777, 21.803], [8.588, 4.24, 19.509], [1.549, 9.971, 19.395], [4.886, 4.498, 21.608], [6.636, 2.096, 23.619], [6.636, 9.787, 23.565], [4.885, 8.493, 23.192], [0.005, 5.323, 14.412], [8.385, 1.776, 21.802], [3.134, 0.66, 22.094], [10.405, 7.134, 18.534], [1.384, 7.026, 21.801], [3.373, 8.204, 16.777], [10.134, 5.911, 22.094], [4.886, 3.244, 23.192], [6.864, 10.066, 14.108], [4.837, 4.508, 16.245], [1.903, 4.128, 17.955], [4.626, 0.428, 16.249], [8.325, 0.627, 17.78], [0.305, 3.132, 15.917], [4.454, 6.906, 15.043], [1.503, 6.198, 13.069], [6.738, 3.034, 16.285], [1.11, 4.624, 11.827], [2.495, 6.389, 17.114], [9.495, 3.542, 14.586], [8.936, 6.24, 15.474], [8.885, 0.658, 13.343], [4.895, 6.942, 17.875], [5.223, 9.132, 16.319], [8.07, 4.61, 15.171], [10.108, 1.21, 16.772], [7.239, 7.193, 15.888], [2.487, 9.939, 14.28]]}, "structure_after_r2SCAN": {"cell_angstrom": [10.5, 10.5, 29.0], "elements": "O O Si O O O O O O Si Si Si Si O O Si O Si O O O Si Si O O Si O O Si O O O O Si O Si Si O O Si O O O O O O O O Si O O O Si O O O O Si Si Si Si O Si Si O O O O O Si O O Hf O O Hf O Hf Hf O O O Hf Hf O O Hf O Hf O Hf O O O Hf O Hf O O O O O Hf O O O O O O O O O O O O O O O O Hf O O Hf Hf O O O Hf O O Hf Hf O O O Hf O O Hf Hf O Hf Hf Hf O O O Ga O O O Dy Dy O O Ga Ga Dy O O O Dy O Ga", "tags": "11001001010010001110111011101010100111100110100101100101011000010011101021212121212121112222221211111221222211121111211111121122221122221221212211111111111111111111", "positions_angstrom": [[9.474, 7.927, 14.78], [4.512, 8.462, 10.036], [0.344, 5.976, 6.307], [9.718, 9.804, 5.495], [5.513, 1.8, 9.856], [4.152, 6.838, 7.993], [7.251, 0.693, 5.379], [9.109, 4.225, 10.934], [0.529, 8.757, 7.614], [4.437, 7.749, 11.482], [0.458, 9.596, 8.986], [3.5, 6.407, 6.566], [5.097, 4.889, 11.781], [6.832, 5.11, 6.857], [0.654, 3.058, 8.038], [5.507, 4.121, 6.725], [6.94, 10.281, 9.871], [9.385, 8.314, 11.258], [7.784, 5.644, 9.182], [6.113, 8.684, 7.999], [2.897, 2.287, 9.199], [4.423, 2.885, 9.494], [8.079, 5.438, 10.748], [4.323, 5.068, 6.11], [0.46, 8.008, 11.817], [1.705, 9.079, 11.562], [4.39, 3.761, 10.876], [5.189, 3.599, 8.233], [1.257, 2.062, 9.138], [5.562, 2.706, 5.853], [4.19, 6.159, 11.34], [8.28, 10.356, 7.583], [5.276, 0.599, 11.976], [6.818, 10.139, 8.266], [4.544, 0.043, 5.463], [0.139, 8.844, 15.361], [5.382, 0.406, 13.547], [5.633, 7.945, 12.519], [9.689, 8.978, 9.793], [5.759, 1.071, 6.016], [3.595, 9.379, 7.614], [4.937, 4.733, 13.416], [7.609, 1.614, 11.698], [9.48, 6.137, 7.236], [4.203, 9.806, 13.845], [8.721, 3.647, 7.587], [3.735, 7.748, 5.604], [1.741, 9.362, 9.989], [0.486, 8.895, 5.98], [0.544, 2.329, 10.56], [8.712, 6.839, 11.279], [1.92, 6.02, 6.784], [4.563, 8.34, 8.418], [9.977, 2.719, 12.893], [1.916, 9.595, 5.535], [6.673, 5.109, 11.492], [0.292, 7.362, 5.41], [4.175, 5.318, 14.75], [6.427, 0.976, 10.863], [8.717, 0.44, 6.111], [3.476, 9.358, 5.985], [0.119, 4.393, 5.828], [10.071, 3.192, 6.822], [10.448, 3.496, 11.524], [9.642, 1.796, 6.11], [0.574, 0.648, 8.61], [2.93, 8.13, 12.068], [1.626, 10.356, 12.528], [5.168, 1.57, 14.692], [8.234, 5.179, 7.724], [8.742, 9.344, 12.228], [5.866, 0.78, 7.613], [6.402, 5.942, 21.828], [6.188, 8.845, 18.896], [4.653, 7.056, 21.537], [5.895, 8.288, 14.507], [6.401, 4.569, 23.3], [3.5, 5.225, 18.086], [1.155, 3.278, 22.928], [2.723, 10.368, 15.932], [2.904, 4.569, 23.299], [6.398, 0.784, 19.796], [8.153, 8.529, 22.924], [1.062, 4.89, 15.937], [1.156, 9.784, 21.341], [8.498, 8.229, 18.267], [7.931, 10.092, 19.085], [1.149, 1.258, 17.911], [2.902, 5.942, 21.825], [2.903, 9.819, 23.3], [9.903, 0.696, 21.824], [9.903, 4.572, 23.301], [2.903, 2.128, 23.354], [6.403, 7.378, 23.353], [1.457, 2.724, 19.164], [1.155, 4.533, 21.344], [6.81, 7.093, 17.833], [9.923, 3.105, 19.007], [3.505, 3.454, 19.152], [2.571, 5.063, 14.5], [0.903, 8.114, 19.351], [8.151, 4.534, 21.345], [8.153, 3.278, 22.927], [9.708, 5.818, 19.7], [9.903, 2.13, 23.352], [2.902, 7.378, 23.35], [4.653, 1.807, 21.537], [9.903, 7.381, 23.352], [8.271, 2.046, 15.058], [9.897, 0.17, 19.65], [6.574, 3.34, 18.626], [8.152, 9.783, 21.34], [3.178, 9.001, 18.43], [10.131, 6.072, 16.614], [1.639, 8.313, 14.749], [0.42, 8.907, 16.979], [8.153, 7.058, 21.536], [4.983, 1.661, 17.324], [6.174, 6.346, 19.673], [5.078, 2.18, 19.2], [3.182, 6.291, 19.691], [2.763, 0.935, 19.776], [4.57, 7.953, 19.59], [6.403, 0.693, 21.827], [-0.09, 10.392, 14.868], [7.896, 5.441, 17.721], [9.902, 9.822, 23.293], [1.154, 8.528, 22.924], [4.653, 9.78, 21.343], [1.155, 1.81, 21.537], [8.389, 4.276, 19.255], [1.318, 10.0, 19.117], [4.654, 4.531, 21.342], [6.404, 2.128, 23.353], [6.404, 9.819, 23.299], [4.654, 8.526, 22.926], [-0.143, 5.353, 14.194], [8.153, 1.809, 21.536], [2.903, 0.693, 21.828], [10.163, 7.176, 18.296], [1.153, 7.058, 21.535], [3.204, 8.224, 16.563], [9.902, 5.944, 21.828], [4.654, 3.277, 22.926], [6.742, 10.121, 14.012], [4.672, 4.575, 16.125], [1.707, 4.171, 17.738], [4.458, 0.455, 16.115], [8.033, 0.691, 17.52], [0.104, 3.164, 15.755], [4.292, 6.961, 14.877], [1.403, 6.212, 12.916], [6.55, 3.032, 16.118], [1.071, 4.624, 11.682], [2.299, 6.43, 16.889], [9.314, 3.575, 14.414], [8.772, 6.273, 15.253], [8.763, 0.69, 13.248], [4.684, 7.0, 17.659], [5.078, 9.178, 16.19], [7.901, 4.652, 14.966], [9.885, 1.249, 16.595], [7.089, 7.214, 15.711], [2.357, 10.007, 14.153]]}, "notes_on_the_results": {"known_limit": "Where our DFT code holds a lanthanide's 4f shell in the core, it uses pslibrary's PAW files with an added f projector. That projector was set by agreement with VASP, so a repeat in VASP isn't wholly independent. "}, "run_times": ["melt and quench of 2 cells with the learned potential PET-MAD, 64 runs (164 atoms): 2,379 to 7,115 s each on 4 vCPUs (AMD EPYC, Intel Xeon).", "r²SCAN relaxation in our DFT code, 128 runs (164 atoms): 133 to 1,207 s each on 16 vCPUs (AMD EPYC, Intel Xeon).", "HSE06 single point in our DFT code, 4 runs (164 atoms): 446 to 975 s each on 16 vCPUs (AMD EPYC, Intel Xeon)."]}